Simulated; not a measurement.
{"material": "amorphous Hf₄₈Al₃₀Zr₂₂ oxide", "family": "amorphous high-κ oxides", "design": {"base": "Hf", "second": "Zr", "second_percent": 22, "third": "Al", "third_percent": 30, "fourth": null, "fourth_percent": 0, "nitrogen": 0}, "nominal_atomic_percent": {"Al": 10.53, "Hf": 16.84, "O": 64.91, "Zr": 7.72}, "method": "One cell of this glass, which learned potentials quenched from the melt and DFT then relaxed. One cell's values scatter about the glass's. Springs kept the hot anions from pairing. So fast a quench leaves more disorder than a real glass has, and the composition may really crystallise or unmix. VASP then calculated the cells in r²SCAN+rVV10 at one k-point, without spin. A cell counts as relaxed if no force is over 0.15 eV/Å. A learned potential proposes how the ions follow a strain or a field, and directions in which it slides are pinned. That can leave one cell's modulus a fifth too high. The moduli are Voigt's averages, an upper bound. Neighbours are counted within 1.32 times the cation's usual distance to its three nearest anions, and their means are over the cations. The mean bond length averages each kind of bond's median. The formation energy is from the elements' crystals and molecules, whose runs had their own cutoff and k-meshes, with no correction. The electrons' responses are plain r²SCAN's. The spectrum is of independent electrons on a finer mesh, with the empty bands raised by HSE06's shift. Tauc's line is fitted where α is 30,000 to 200,000 per cm, and no gap is given where it ends well below the cells' lowest transitions. The index is at 633 nm, from ε∞ in a finite field, with that spectrum's dispersion.", "check_against_measurements": {"summary": "Against measurements on dense films and bulk glasses of oxides and oxynitrides, this method's mean error, and its root-mean-square error in a change, were: density 1% low and 5% (45 cases); Young's modulus 18% low and 21% (29 cases); index 1% high and 3% (34 cases); dielectric constant κ 3% low and 37% (76 cases); Tauc gap 13% low and 23% (31 cases, and 1 with no value). Over amorphous materials of all sorts, they were 1% high and 2% for 50 bond lengths, and 1% high and 13% for 53 coordination numbers. No formation energy or thermal conductivity was compared.", "properties": {"density": {"bar": "met", "least_change_taken_as_resolved": "12%"}, "Young's modulus": {"bar": "missed, with an error in a change of 21% (23% among films), against a bar of 11% and 64% for predicting no change", "least_change_taken_as_resolved": "26%"}, "refractive index": {"bar": "missed, with an error in a change of 4.1% among films, against a bar of 3.5% and 19% for predicting no change", "least_change_taken_as_resolved": "7%"}, "dielectric constant κ": {"bar": "missed, with an error in a change of 37% (45% among films), against a bar of 15% and 90% for predicting no change", "least_change_taken_as_resolved": "57%"}, "Tauc gap": {"bar": "missed, with an error in a change of 23%, against a bar of 9% and 39% for predicting no change", "least_change_taken_as_resolved": "26%"}, "mean bond length": {"bar": "missed, with an error in a change of 2.7% among films, against a bar of 2% and 22% for predicting no change", "least_change_taken_as_resolved": "4%"}, "mean coordination number": {"bar": "missed, with an error in a change of 13% (15% among films), against a bar of 10% and 69% for predicting no change", "least_change_taken_as_resolved": "17%"}}}, "atoms_in_the_cell": {"Al": 10, "Hf": 17, "O": 65, "Zr": 8}, "density_g_per_cm3": 7.155, "youngs_modulus_gpa": 126.485, "mean_coordination": 6.029, "mean_bond_length_angstrom": 2.049, "formation_energy_ev_per_atom": -3.567, "static_dielectric_constant": 18.373, "refractive_index": 2.033, "tauc_gap_ev": 5.441, "bulk_modulus_gpa": 123.906, "shear_modulus_gpa": 47.555, "electronic_dielectric_constant": 4.019, "hse06_gap_between_levels_at_gamma_ev": 5.308, "failures": [], "structure_from_the_learned_potential": {"cubic_cell_side_angstrom": 10.588, "positions_angstrom": {"Al": [[0.273, 8.96, 10.236], [4.917, 1.859, 7.848], [4.423, 9.92, 6.242], [6.805, 1.362, 2.27], [7.332, 0.312, 7.134], [10.035, 0.159, 8.332], [2.449, 0.845, 9.297], [3.145, 8.733, 8.428], [0.228, 1.612, 0.53], [4.223, 0.134, 3.777]], "Hf": [[1.257, 9.083, 3.66], [6.503, 4.912, 7.257], [9.299, 0.478, 4.769], [4.725, 5.506, 3.951], [5.92, 7.712, 8.534], [1.744, 0.538, 6.298], [3.108, 9.171, 0.931], [7.839, 3.33, 4.893], [1.186, 2.388, 3.626], [8.857, 3.237, 8.893], [9.303, 3.769, 2.064], [6.101, 4.405, 0.314], [1.886, 5.752, 1.662], [3.914, 2.161, 1.161], [7.082, 8.711, 4.162], [1.89, 6.899, 6.052], [9.186, 7.883, 6.771]], "O": [[6.912, 9.53, 8.601], [2.026, 4.951, 7.32], [3.149, 4.869, 2.847], [6.698, 6.861, 10.418], [2.339, 8.989, 5.541], [8.579, 1.238, 8.212], [7.985, 9.57, 5.994], [0.097, 3.669, 8.274], [4.999, 5.801, 8.442], [9.317, 5.412, 9.47], [0.472, 7.161, 10.413], [5.342, 9.634, 4.69], [7.81, 2.633, 2.986], [9.874, 2.583, 4.83], [3.398, 7.221, 1.264], [5.636, 7.275, 3.656], [3.541, 0.688, 5.305], [8.305, 7.242, 4.915], [10.304, 6.212, 7.078], [7.634, 8.123, 2.223], [2.848, 1.991, 2.795], [5.13, 1.126, 2.694], [10.058, 5.933, 1.899], [2.068, 7.406, 8.01], [0.889, 0.463, 4.324], [1.334, 7.12, 3.156], [0.932, 9.316, 1.481], [0.771, 5.335, 4.942], [4.191, 3.799, 10.51], [10.231, 1.453, 2.239], [10.01, 8.924, 8.379], [6.195, 4.562, 5.139], [8.4, 4.006, 6.8], [1.635, 2.578, 5.69], [7.043, 4.104, 9.06], [2.068, 5.053, 10.154], [10.266, 0.044, 6.45], [0.75, 3.868, 2.295], [3.289, 2.24, 8.45], [3.049, 9.746, 2.89], [7.944, 4.82, 1.084], [3.912, 0.468, 0.023], [9.594, 2.858, 0.143], [7.463, 0.405, 0.872], [5.595, 0.555, 6.901], [5.048, 3.518, 7.3], [3.182, 10.378, 7.707], [7.396, 6.836, 7.43], [0.15, 7.922, 5.33], [5.906, 1.519, 9.239], [4.6, 8.383, 7.178], [9.1, 8.61, 0.229], [7.719, 1.484, 5.687], [1.911, 1.82, 0.185], [10.191, 0.168, 10.291], [6.026, 2.632, 1.127], [7.695, 0.025, 3.335], [1.999, 9.493, 9.739], [4.454, 8.636, 9.705], [9.752, 9.323, 3.527], [8.902, 4.759, 3.891], [1.016, 0.968, 8.227], [5.484, 5.405, 1.934], [5.208, 9.335, 1.382], [3.59, 6.234, 5.332]], "Zr": [[8.874, 6.608, 0.377], [5.718, 7.427, 1.583], [3.458, 4.306, 8.63], [9.971, 6.479, 3.93], [5.96, 10.438, 10.191], [0.264, 3.958, 6.312], [9.062, 9.943, 1.677], [0.68, 5.843, 8.894]]}}, "structure_relaxed_by_dft": {"cubic_cell_side_angstrom": 10.56, "positions_angstrom": {"Al": [[0.28, 8.927, 10.245], [4.874, 1.809, 7.734], [4.278, 9.802, 6.15], [6.807, 1.378, 2.241], [7.258, 0.291, 7.136], [9.995, 0.14, 8.352], [2.439, 0.845, 9.297], [3.117, 8.712, 8.418], [0.233, 1.611, 0.559], [4.143, 0.258, 3.756]], "Hf": [[1.295, 9.073, 3.672], [6.495, 4.891, 7.226], [9.285, 0.456, 4.795], [4.749, 5.436, 3.9], [5.888, 7.682, 8.517], [1.713, 0.696, 6.345], [3.122, 9.159, 0.934], [7.807, 3.284, 4.874], [1.182, 2.398, 3.633], [8.856, 3.211, 8.863], [9.28, 3.786, 2.054], [6.069, 4.412, 0.253], [1.884, 5.728, 1.632], [3.898, 2.187, 1.199], [7.026, 8.721, 4.161], [1.967, 6.867, 6.019], [9.177, 7.878, 6.745]], "O": [[6.896, 9.489, 8.585], [2.02, 4.993, 7.296], [3.166, 4.767, 2.783], [6.682, 6.846, 10.385], [2.493, 8.898, 5.47], [8.549, 1.218, 8.206], [7.952, 9.542, 5.989], [0.114, 3.66, 8.214], [4.995, 5.748, 8.451], [9.311, 5.39, 9.452], [0.499, 7.133, 10.433], [5.275, 9.638, 4.615], [7.782, 2.659, 2.957], [9.828, 2.531, 4.832], [3.396, 7.198, 1.268], [5.635, 7.227, 3.654], [3.486, 0.728, 5.318], [8.303, 7.253, 4.896], [10.209, 6.158, 7.041], [7.614, 8.127, 2.238], [2.845, 1.857, 2.859], [5.141, 1.182, 2.692], [10.017, 5.885, 1.907], [2.015, 7.415, 7.989], [0.894, 0.47, 4.372], [1.333, 7.113, 3.115], [0.934, 9.313, 1.502], [0.834, 5.371, 4.918], [4.169, 3.768, 10.447], [10.217, 1.448, 2.264], [9.982, 8.875, 8.398], [6.197, 4.539, 5.112], [8.381, 3.977, 6.783], [1.6, 2.659, 5.686], [7.05, 4.087, 9.018], [2.044, 5.027, 10.129], [10.255, 0.017, 6.479], [0.771, 3.843, 2.255], [3.252, 2.201, 8.358], [3.054, 9.742, 2.875], [7.903, 4.803, 1.075], [3.924, 0.511, 0.013], [9.579, 2.852, 0.152], [7.473, 0.418, 0.865], [5.517, 0.448, 6.852], [5.035, 3.491, 7.248], [3.103, 10.33, 7.674], [7.358, 6.823, 7.39], [0.213, 7.918, 5.348], [5.914, 1.515, 9.11], [4.548, 8.316, 7.17], [9.087, 8.577, 0.258], [7.669, 1.471, 5.704], [1.918, 1.823, 0.218], [10.163, 0.165, 10.295], [6.015, 2.614, 1.058], [7.681, 0.044, 3.337], [1.992, 9.485, 9.739], [4.428, 8.627, 9.687], [9.745, 9.297, 3.552], [8.964, 4.721, 3.962], [0.973, 1.009, 8.273], [5.474, 5.39, 1.899], [5.207, 9.328, 1.372], [3.642, 6.152, 5.297]], "Zr": [[8.845, 6.583, 0.375], [5.709, 7.419, 1.591], [3.44, 4.265, 8.573], [9.957, 6.5, 3.921], [5.968, 10.459, 10.151], [0.142, 4.043, 6.259], [9.057, 9.919, 1.701], [0.689, 5.854, 8.859]]}}, "run_times": ["melt and quench on the learned potential PET-MAD-S 1.6 (with VASP's single points, to correct its pressure), 6 runs (97 to 102 atoms): 5,324 to 8,437 s each on 4 vCPUs (AMD EPYC).", "r²SCAN+rVV10 relaxation in VASP, 6 runs (97 to 102 atoms): 214 to 647 s each on 16 vCPUs (AMD EPYC, Intel Xeon).", "r²SCAN response to a field in VASP, 4 runs (100 to 102 atoms): 773 to 2,454 s each on 16 vCPUs (AMD EPYC, Intel Xeon).", "r²SCAN+rVV10 force constants in VASP, 4 runs (100 to 102 atoms): 571 to 814 s each on 16 vCPUs (AMD EPYC).", "r²SCAN+rVV10 elastic constants in VASP, 6 runs (97 to 102 atoms): 908 to 1,195 s each on 16 vCPUs (AMD EPYC).", "HSE06 levels in VASP, 4 runs (100 to 102 atoms): 206 to 351 s each on 16 vCPUs (AMD EPYC, Intel Xeon).", "r²SCAN optical spectrum in VASP, 4 runs (100 to 102 atoms): 564 to 1,121 s each on 16 vCPUs (AMD EPYC)."]}